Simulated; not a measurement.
{"step": "CHC* → C2* + H*", "face": "RhAl(110)", "about": "Part of a network of reactions for the thermal atomic layer deposition of RhAl on itself. The slab was cut from the crystal at rev-vdW-DF2's lattice (a = 2.990 Å), and is 6.4 Å thick, with its lowest 50% of atoms held and Al and Rh outermost. In rev-vdW-DF2 it had the lowest surface energy of 8 endings of 5 low-index faces that aren't polar, each in its smallest cell, at chemical potentials midway between those of the film's equilibria with its two neighbouring solids. In rev-vdW-DF2's tests of this slab with Cl, CO and an adatom, a finer k-mesh than the energies' moved an energy of adsorption by up to 0.04 eV (2.3%), a wider cell (where the site was the same) by 0.009 eV (0.5%), and more held layers by 0.06 eV (3.7%), where the percentages are of those energies' mean size.", "method": "Plane-wave PAW DFT in our DFT code. rev-vdW-DF2 made the structures and vibrations, from starts that learned potentials proposed, and r²SCAN+rVV10, optB88-vdW and RPBE are single points on those structures. optB88-vdW is close kin to rev-vdW-DF2, so their agreement shows little, and RPBE has no dispersion, so it binds large fragments too weakly. A star marks what is adsorbed. Each fragment is alone in its cell on a clean face, where a film that grows is crowded and rough. Energies are electronic, with no zero-point energy unless they say so. The slab is Al32Rh32, with its lowest 32 atoms held, in a cell of 1.01 nm² by 22.5 Å, with a dipole correction. Its k-mesh is 2×2 shifted for structures and 3×3 for energies, which are extrapolated from a Gaussian smearing of 0.2 eV. Each energy had a search for lower electronic states. rev-vdW-DF2's also tested for a magnet, and the other methods have spin only where it found one. Wavenumbers are with the slab held still, so by the reduced mass the stretch of a bond to one of its atoms is too low, by up to about half where that atom is much the lighter. Reactants and products are each at their lowest found, and apart, from runs that aren't among those timed here. Atoms count as bonded within 1.22 times the sum of their covalent radii plus 0.1 Å, and hollows of different stacking aren't told apart.", "search": "The learned potential PET-MAD began 18 scans and 40 guesses with the bonds half made, and refined the lowest, which it also tried at 24 other places. Another learned potential climbed from 32 copies of the lowest tops. DFT tried 3 of the lowest paths, and a lower one may exist. Moves between sites and conformers are taken to be faster than the step. One calculator jumped between all these structures, which is the likely cause of any warning on its trajectory's energy.", "known_errors": ["Against 15 barriers of small molecules on Ru, Rh, Ir and NiAl, derived from measurements (three are those of functionals that match molecular beams, one of them RPBE), the mean absolute error was 0.41 eV (46% of the mean size) in rev-vdW-DF2, 0.50 (55%) in r²SCAN+rVV10, 0.35 (39%) in optB88-vdW and 0.16 (18%) in RPBE. On average rev-vdW-DF2 put the 7 from the gas 0.56 eV (77%) too low, the 5 splittings on the surface 0.29 eV (31%) too low and the 3 recombinations 0.28 eV (22%) too high. In rev-vdW-DF2, 29 differences between them of over 0.2 eV (0.87 on average) were 58% off, and 86% had the right sign. So rev-vdW-DF2 missed our pass mark (0.2 eV and 25%, with differences under 50% off and 85% right in sign). RPBE met it. Trends between faces are barely tested. No measured case had a halogen, a precursor or a large ligand, or was on Mo or a silicide.", "A random 162 steps were searched again on PET-MAD alone, about three times as hard and from another seed. In rev-vdW-DF2 its top was over 0.1 eV lower (about 14% of a typical barrier) in 24, and that much higher in 11. Only 10 of the lower ones were converged saddles that lead to the products, and those were at most 0.5 eV lower.", "As a test of the program alone, VASP made r²SCAN+rVV10 single points on the same structures for 1099 steps of smaller fragments without spin. Its barriers differed from our DFT code's by a mean 0.004 eV (0.6% of their mean size), and by at most 0.03."], "outcome": "The top is a saddle that was converged on DFT's forces, with a negative curvature along its mode. DFT relaxations from its two sides gave the structures before and after it. Those could stop at 0.05 eV/Å, so either may be a shelf and no true minimum.", "top_above_the_reactants_eV": {"rev-vdW-DF2": 1.2, "r²SCAN+rVV10": 1.19, "optB88-vdW": 1.26, "RPBE": 1.27, "range": "0.08 eV, 7% of their mean size (0.07 eV without RPBE)"}, "reaction_energy_eV": {"rev-vdW-DF2": 0.17, "r²SCAN+rVV10": 0.06, "optB88-vdW": 0.21, "RPBE": 0.25, "range": "0.19 eV, 110% of their mean size (0.15 eV without RPBE)", "signs": "agree"}, "rates": {"about": "By transition-state theory, at kT/h over the highest in free energy of the top and the two sides, with no tunnelling, diffusion or count of equivalent paths. Where two fragments meet, a constant is per site, and is to be multiplied by both coverages. The adsorbate's atoms vibrate harmonically on a rigid slab, with imaginary modes and those under 50 cm⁻¹ raised to that, which understates the entropy of what is loosely bound.", "°C": [200, 300, 400], "forward": {"rev-vdW-DF2_zero_point_change_to_the_top_eV": -0.14, "rev-vdW-DF2_prefactor_over_the_top_at_300_°C_per_s": "9.8e+12", "log10_rate_constant_per_s": {"rev-vdW-DF2": [1.5, 3.6, 5.1], "r²SCAN+rVV10": [1.7, 3.7, 5.1], "optB88-vdW": [0.9, 3.1, 4.6], "RPBE": [0.8, 3.0, 4.6], "range": [0.9, 0.7, 0.5], "range_without_RPBE": [0.8, 0.6, 0.5]}}, "backward": {"rev-vdW-DF2_zero_point_change_to_the_top_eV": -0.03, "rev-vdW-DF2_prefactor_over_the_top_at_300_°C_per_s": "1.6e+13", "log10_rate_constant_per_s": {"rev-vdW-DF2": [2.5, 4.4, 5.8], "r²SCAN+rVV10": [1.4, 3.5, 5.0], "optB88-vdW": [2.2, 4.2, 5.6], "RPBE": [2.5, 4.4, 5.8], "range": [1.1, 0.9, 0.8], "range_without_RPBE": [1.1, 0.9, 0.8]}}}, "in_rev-vdW-DF2": {"apart": {"CHC*": "C to 1 Al and 2 Rh (×2)", "C2*": "C to 2 Al and 1 Rh (×2)", "H*": "H to 1 Al and 2 Rh"}, "along_the_path": {"before": {"eV_against_the_top_on_the_structures_mesh": -1.0, "parting_C2–H3_Å": 1.1, "bonded": "C to 2 Al and 1 Rh (×2)"}, "top": {"eV_against_the_top_on_the_structures_mesh": 0.0, "parting_C2–H3_Å": 1.57, "bonded": "C to 2 Al and 1 Rh (×2); H to 1 Rh"}, "after": {"eV_against_the_top_on_the_structures_mesh": -0.63, "parting_C2–H3_Å": 2.7, "bonded": "C to 2 Al and 1 Rh (×2); H to 1 Rh"}}, "at_the_top": {"bonds_to_the_slab_Å": {"C1–Rh(s)": [2.04], "C1–Al(s)": [2.19, 2.2], "C2–Rh(s)": [2.0], "C2–Al(s)": [2.19, 2.19], "H3–Rh(s)": [1.65]}, "own_bonds_Å": {"C1–C2": 1.29}, "bader_charge_e": -1.27, "bader_charges_e": {"C1": -0.6, "C2": -0.74, "H3": 0.08}, "work_function_eV": {"clean": 5.05, "with_it": 4.98}, "d_band_centre_of_the_bonded_atoms_when_clean_eV": -1.61, "largest_move_of_a_slab_atom_Å": 0.16, "wavenumbers_cm-1": "1044i 272 310 354 403 423 452 1617 1768", "structure_Å": "C1 0.00 0.00 1.25; C2 1.05 -0.74 1.22; H3 2.30 -1.62 1.60; Al(s) 1.44 0.96 -0.10; Al(s) -0.42 -1.68 -0.10; Rh(s) -1.26 0.89 -0.09; Rh(s) 2.32 -1.64 -0.05"}}, "run_times": ["a search for a fragment's poses with the learned potential PET-MAD (67 atoms): 75 s on 16 vCPUs (AMD EPYC).", "a search for a step's saddles with the learned potential PET-MAD (67 atoms): 400 s on 16 vCPUs (AMD EPYC).", "rev-vdW-DF2 search for a saddle and its ends in our DFT code, with the learned potential PET-MAD choosing the steps (67 atoms): 376 s on 16 vCPUs (AMD EPYC).", "rev-vdW-DF2 relaxation of a slab in our DFT code (64 atoms): 21 s on 16 vCPUs (AMD EPYC).", "rev-vdW-DF2 single point on a slab in our DFT code, with a search for lower electronic states, 3 runs (64 to 67 atoms): 12 to 198 s each on 16 vCPUs (AMD EPYC, Intel Xeon).", "r²SCAN+rVV10 single point on a slab in our DFT code, with a search for lower electronic states, 2 runs (64 to 67 atoms): 55 to 73 s each on 16 vCPUs (AMD EPYC).", "optB88-vdW single point on a slab in our DFT code, with a search for lower electronic states, 2 runs (64 to 67 atoms): 19 to 41 s each on 16 vCPUs (AMD EPYC, Intel Xeon).", "RPBE single point on a slab in our DFT code, with a search for lower electronic states, 2 runs (64 to 67 atoms): 16 s each on 16 vCPUs (AMD EPYC).", "searches for saddles and their ends with a learned potential, and not DFT (67 atoms): 16 s on one shared H100.", "rev-vdW-DF2 force constants of an adsorbate by finite differences in our DFT code (67 atoms): 157 s on 16 vCPUs (AMD EPYC)."]}